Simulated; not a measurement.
{"formula": "Fe6OF11", "space_group": "P1", "property": "band gap and magnetic moments under pressure", "method": {"name": "r²SCAN+U (U = 2.5 eV on Fe), from cells of slightly less and more volume with the shape and atoms relaxed, at 0 K", "program": "dft", "known_error": "In our tests of r²SCAN on nine mostly stiff crystals without moments, the gap's dE/d ln V was on average 1.0 eV from the measured one and its dE/dP 7 meV per GPa, though a soft crystal's error per GPa can be many times that, and those tests say nothing of a magnet's slopes."}, "notes": ["The remaining notes are on the crystal's structure and ground state.", "In our tests on five chlorides and bromides, the gap in r²SCAN with a U was up to 1.5 eV too narrow. We have tested no fluoride, whose gap may be several eV too narrow.", "r²SCAN+U can choose the wrong magnetic order, or give one to a crystal that really has none."], "structure": {"cell": {"a": 4.712, "b": 5.72, "c": 8.026, "alpha": 88.95, "beta": 89.67, "gamma": 89.43}, "sites": [["Fe", "1a", 0, 0, 0], ["Fe", "1a", 0.0052, 0.3119, 0.6856], ["Fe", "1a", 0.0273, 0.6422, 0.3323], ["Fe", "1a", 0.5164, 0.1481, 0.3422], ["Fe", "1a", 0.5247, 0.8058, 0.6715], ["Fe", "1a", 0.5325, 0.4645, -0.0001], ["O", "1a", 0.8201, 0.2588, 0.9159], ["F", "1a", 0.2117, 0.3413, 0.4432], ["F", "1a", 0.221, 0.6928, 0.0918], ["F", "1a", 0.2261, 0.9948, 0.7866], ["F", "1a", 0.3059, 0.1727, 0.1116], ["F", "1a", 0.3215, 0.8415, 0.4358], ["F", "1a", 0.325, 0.5063, 0.7673], ["F", "1a", 0.7086, 0.4546, 0.2454], ["F", "1a", 0.7248, 0.1053, 0.5706], ["F", "1a", 0.7358, 0.7721, 0.9057], ["F", "1a", 0.8212, 0.9522, 0.227], ["F", "1a", 0.826, 0.6126, 0.5691]], "relaxed_in": "r²SCAN+U (U = 2.5 eV on Fe)", "starting_structure": "a calculated one from the Alexandria database"}, "values": {"gap_slope_with_pressure_meV_per_GPa": -9.0, "gap_slope_with_log_volume_eV": 1.02, "least_direct_gap_slope_with_log_volume_eV": null, "log_moment_slope_with_log_volume": 0.08, "hydrostatic_bulk_modulus_GPa": 113}, "ground_state": {"method": "r²SCAN+U", "program": "dft", "energy_above_hull_meV_per_atom": 23, "band_gap_eV": 1.22, "magnetic_order": "ferrimagnetic"}, "notes_on_the_results": {"notes": ["With 2% less and more volume (steps of 0.02 in ln V), and the shape and atoms relaxed, in the same magnetic order, the pressure changes by +2.36 and −2.17 GPa, which is a bulk modulus of 113 GPa. Each 1% of volume changes a by 0.38%, b by 0.35% and c by 0.27%, and the angles too.", "The r²SCAN+U gap changes by −19 meV when squeezed and by +22 meV when stretched, so dE/d ln V is 1.02 eV and dE/dP is −9.0 meV per GPa.", "The least direct gap is given no slope, since the cell folds the bands of a smaller one.", "The integral of the spin density's size, which is 1.33 μB per atom, changes by −0.16% when squeezed and by +0.16% when stretched, so d ln m/d ln V is 0.08. The net moment doesn't change."]}, "run_times": {"this_property": ["r²SCAN+U relaxation in a fixed cell, 9 runs (18 atoms, 180 k-points, spin-polarised): from 2.3 min (2 steps) to 5.4 min (6 steps) on 16 vCPUs, summing to 37 min.", "r²SCAN+U single point with band energies, 3 runs (18 atoms, 180 k-points, spin-polarised): from 57 s (bands at 94 k-points) to 64 s (bands at 64 k-points) on 16 vCPUs (AMD EPYC), summing to 3.0 min.", "Together these used 11 vCPU-hours."]}}